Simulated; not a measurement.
{"formula": "CaSnO3", "space_group": "R-3c", "property": "Bader charges", "method": {"name": "r²SCAN, with Bader's analysis of the density", "program": "our DFT code", "known_error": "In our tests on over 100 crystals, our DFT code's and VASP's mean charges of an element differed by 0.01 e in the median, and by about 0.3 e at most, in perchlorates, where our DFT code's match a calculation with all the electrons."}, "notes": ["A Bader charge is not an oxidation state: in a salt it's usually smaller, and in an alloy it also counts how the atoms share the space.", "Our own script averages the atoms' charges, and gives any maximum of the density on a bond between two like atoms of a non-metal or metalloid to those atoms.", "The values leave out spin–orbit coupling.", "The remaining notes are on the crystal's structure and ground state.", "The gap in r²SCAN is typically 20 to 30% too narrow, by our tests."], "values": {"mean_charges_e": {"Ca": 1.61, "Sn": 2.59, "O": -1.4}, "mean_basin_volumes_Å3": {"Ca": 12.1, "Sn": 9.5, "O": 13.7}}, "structure": {"cell": {"a": 5.639, "c": 13.65}, "sites": [["Ca", "6a", 0, 0, 0.25], ["Sn", "6b", 0, 0, 0], ["O", "18e", 0.4081, 0, 0.25]], "relaxed_in": "r²SCAN", "starting_structure": "a calculated one from the Open Quantum Materials Database"}, "ground_state": {"method": "r²SCAN", "program": "our DFT code", "energy_above_hull_meV_per_atom": 35, "magnetic_order": "none"}, "notes_on_the_results": {"notes": ["The remaining notes are on the crystal's structure and ground state.", "The crystal lies 35 meV per atom above another structure of this formula, a measured one (COD 9015404) in space group Pnma."]}, "run_times": {"this_property": ["Our DFT code, r²SCAN single point with Bader charges (10 atoms, 7×7×7 k-mesh): 12 s on 4 vCPUs (AMD EPYC)."]}}